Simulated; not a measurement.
{"film": "amorphous In–Zn oxide (In:Zn = 1:1)", "defect": "two H in an oxygen vacancy", "series": "Pairs of H in oxygen vacancies in amorphous In–Zn oxide (In:Zn = 1:1), from site to site", "method": "Plane-wave PAW DFT in our DFT code, at the one k-point (¼, ¼, ¼) and at the film's own fixed lattice. r²SCAN found the structures, with the middle of a smooth cutoff at 330 eV in the searches and then at 540 eV. HSE06, DD-PBE0 and HISS are single points at those structures, at 510 eV. DD-PBE0 has 1/ε∞ = 0.248 of exact exchange, by the film's calculated ε∞, and HISS is a double range-separated hybrid. An even number of electrons was relaxed without spin, and then tested for a lower magnetic state in r²SCAN, but in the hybrids only at saddles with a narrow gap. \"HSE06, relaxed\" is no single point, but has each structure converged again in HSE06. At each charge DFT relaxed starting structures about the site, and for a full shell that stayed there a learned potential proposed more. The lowest form at the site was taken, which needn't be the lowest in the cell. Where hops were searched, it then settled, step by step, into any lower minimum that it reaches with its electrons kept, either over less than 0.2 eV or, if that minimum is no hop away, by a way no higher than its lowest hop. Values are for the settled form unless they say otherwise. At charge 0 only forms with both H on metals were searched, and others may lie lower. At +2, which was searched less widely, the pair is H₂, or one H on metal with a hydroxyl near it. A formation energy has the Fermi level at the conduction edge, counts O from ½O₂ and H from ½H₂ at rest, and has Kumagai and Oba's correction for a charge's images. A level (q/q′) is the Fermi level at which those charges tie. Levels are counted from the same method's conduction edge in the perfect cell, with its atoms at rest, so a negative one is in the gap and a positive one in the band. That edge is at Γ, from a 2×2×2 mesh. Electrons that spread over more than a quarter of the atoms are the band's, and give no value. Atoms' shares and charges, lengths and harmonic wavenumbers are r²SCAN's. A free energy adds the ideal gas and three modes for each atom that comes or goes, and no other change in the film's vibrations or edges. To see whether the glass itself had relaxed, each full shell's form was undone, with any missing O put back in the best of up to 25 holes. A form one hop away wasn't, and may include such a gain. It's the end of one of the lowest few hops, and others may end lower. In, Ga and Zn count as bonded to O within 2.65, 2.35 and 2.5 Å, and to H within 2.45, 2.2 and 2.25. A bond to O is broken or made if it passes that by 0.15 Å on both sides. Coordinates are in Å from the O, the vacant site, the H or the middle of two H.", "film's_making": "The film is modelled by 7 cubic, periodic and stoichiometric cells of 162 atoms, with no surface and no hydrogen of their own. A learned potential cooled each from a melt, at 10 K/ps from 1,900 to 700 K, at no pressure. 5 more of this film's cells were dropped for beginning to crystallise. r²SCAN relaxed the cells to zero pressure, though a cube keeps a shear stress of about 1 GPa, and aged them: it put a vacancy (neutral, and +2) or a proton at each O, or a hydride beside each metal atom, relaxed, undid that and relaxed again, and kept any form that was over 0.04 eV lower with no O–O or metal–metal bond. A wider search can still find lower ones. A sputtered or ALD film isn't made so, and its structure may differ.", "known_errors": "At 34 sites r²SCAN's search was repeated with twice the effort and another seed. Of their 60 forms, 49 kept their energy within 0.05 eV. Seven came out lower, by up to 0.4 eV (about 30% of r²SCAN's gap), and four higher, by up to 0.75. Forms in five compositions were relaxed again in cells eight times as large, in r²SCAN at the lower cutoff and with no new search. Some bare vacancies then gave their electrons to the band, and fell by 0.4 to 1.5 eV (30% of r²SCAN's gap or more), so the small cell can hold forms that a film wouldn't. They were all three neutral ones whose filled level lay within 0.3 eV of the conduction edge, three of 13 from there to 0.7, and seven of nine at +1 within 0.6, but none of 13 deeper forms. With electrons kept at the defect, 39 levels moved by 0.05 eV (root mean square; 4% of that gap), and 81 formation energies by 0.06, but 20 others, in which more than five atoms move over 0.5 Å, by 0.18 (15%). At the same structures, 16 r²SCAN levels differed in VASP by 0.04 eV, and 40 formation energies by 0.07 (root mean squares; 3 and 5% of the gap). From each method's conduction edge, 29 levels lay on average 0.57 eV higher in r²SCAN than in the RPA with G₀W₀'s edge, and 0.40 higher in HSE06 (19 and 14% of G₀W₀'s gap). DD-PBE0's and HISS's differed from the RPA's by 2 and 5% of it (root mean squares), though their gaps are 17% wider.", "lab_check": "We found no measured thermodynamic level or formation energy of this defect in an amorphous film, so those and their trends with composition are unchecked. HSE06's gap of amorphous InGaZnO₄ is 21% under measured ones, and DD-PBE0's and HISS's are 8 to 9% over.", "cell": {"atoms": "In36 Zn36 O90", "side_Å": 12.77, "film's_density_g/cm³": 6.32}, "site": "cell 2, site 135 (In4), an O that was chosen at random, apart from its cell's others", "that_O_in_the_perfect_film": {"its_metals_(and_how_many_O_each_has)": "In at 2.10 Å (5 O), In at 2.14 Å (6 O), In at 2.17 Å (5 O), In at 2.18 Å (5 O)", "Bader_charge_e": -1.28, "electron's_potential_energy_over_the_mean_at_O_eV": -0.31, "atoms_within_3.5_Å_xyz": "O 0.00 0.00 0.00; In 2.00 0.57 0.30; In -0.36 -1.50 1.48; In -1.03 1.89 -0.26; In -0.40 -0.93 -1.93; O 1.98 -1.62 0.81; O -1.27 -2.31 -0.50; O -1.35 0.94 -2.19; O 0.97 2.60 -0.26; O -1.79 1.53 1.61; O 1.40 -1.90 -2.31; O 2.48 0.91 2.22; O 0.34 -0.78 3.37; O 3.06 0.86 -1.45"}, "cell's_gap_eV": {"r²SCAN": 0.89, "HSE06": 2.0, "DD-PBE0": 2.66, "HISS": 2.88, "HSE06, relaxed": 2.04}, "calculated_static_permittivity_in_the_correction": 14.6, "charges": [{"charge": "+2", "starting_structures": "31, of which 3 went to another place or bonding", "hydrogen_is": "one H on metal and a hydroxyl", "hydrogen": [{"nearest_O_Å": 2.502, "its_metals": "In at 1.84 Å (4 O), In at 2.16 Å (4 O), In at 2.35 Å (5 O), In at 2.41 Å (5 O)", "other_H_Å": 4.107, "Bader_charge_e": -0.48}, {"nearest_O_Å": 0.977, "next_O_Å": 2.25, "between_those_O_Å": 2.86, "nearest_O's_metals": "Zn at 2.05 Å (4 O), In at 2.11 Å (4 O)", "other_H_Å": 4.107, "Bader_charge_e": 0.61}], "from_the_chosen_site_Å": 2.14, "film's_change": {"furthest_move": "O by 0.71 Å", "move_over_0.5_Å": "4 O and 1 Zn", "bonds_broken": "2 Zn–O", "bonds_made": "2 In–O"}, "atoms_within_3.5_Å_xyz": "In -0.29 0.40 0.85; O 1.11 0.35 -0.73; H -2.00 -0.10 0.43; H 2.00 0.10 -0.43; O -0.31 -1.76 1.39; O -1.05 2.33 0.12; Zn 0.49 -0.59 -2.44; O -0.76 -1.95 -1.78; O 0.37 0.80 2.70; Zn -0.53 2.22 -1.73; Zn -0.16 -2.89 -0.20; In -2.57 -1.02 -1.44; O -0.85 0.71 -3.04", "H's_wavenumbers_cm⁻¹": [3539, 1462, 909, 896, 706, 583], "formation_energy_eV": {"r²SCAN": 1.86, "HSE06": 1.97, "DD-PBE0": 2.56, "HISS": 2.84, "HSE06, relaxed": 2.03}, "of_which_the_images'_correction_in_r²SCAN_eV": 0.33, "to_add_for_a_free_energy_eV": {"for its O, against 0.2 bar of O₂": {"100 °C": -0.4}, "for its H, against 0.05 bar of H₂": {"100 °C": 0.73}, "note": "Those two gases can't be in equilibrium together. In H₂, water sets a far lower potential for O, which wasn't calculated."}}, {"charge": "+1", "starting_structures": "2, of which 2 gave electrons to the conduction band", "no_form": "r²SCAN found none here, and the hybrids weren't tried."}, {"charge": "0", "starting_structures": "39", "hydrogen_is": "two H on metals", "hydrogen": [{"nearest_O_Å": 2.529, "its_metals": "In at 1.80 Å (4 O), In at 1.82 Å (5 O)", "other_H_Å": 2.254, "Bader_charge_e": -0.47}, {"nearest_O_Å": 2.422, "its_metals": "In at 1.81 Å (5 O), In at 2.22 Å (4 O), In at 2.36 Å (4 O)", "other_H_Å": 2.254, "Bader_charge_e": -0.46}], "from_the_chosen_site_Å": 0.36, "film's_change": {"furthest_move": "Zn by 0.61 Å", "move_over_0.5_Å": "2 Zn and 1 O", "bonds_broken": "2 Zn–O", "bonds_made": "1 Zn–O"}, "atoms_within_3.5_Å_xyz": "H 0.58 -0.06 -0.97; H -0.58 0.06 0.97; In 1.67 0.46 0.36; In -1.42 1.78 -0.15; In -0.57 -1.06 -1.98; In -0.65 -1.60 1.67; O 0.59 2.44 -0.17; O 1.62 -1.73 0.89; O -1.67 0.74 -1.97; O -1.46 -2.28 -0.40; O 2.17 0.77 2.28; O -2.31 1.60 1.66; Zn 1.36 2.15 -2.05; O 2.90 0.86 -1.33; Zn 1.69 -2.87 -0.66; O 1.25 -2.11 -2.38", "H's_wavenumbers_cm⁻¹": [1933, 1494, 936, 682, 627, 560], "formation_energy_eV": {"r²SCAN": 4.43, "HSE06": 4.27, "DD-PBE0": 4.27, "HISS": 4.53, "HSE06, relaxed": 4.26}, "a_lower_form_one_hop_away": {"hop": "H moves among the metals", "barrier_in_r²SCAN_eV": 0.71, "formation_energy_eV": {"r²SCAN": 4.1, "HSE06": 3.96, "DD-PBE0": 3.96, "HISS": 4.27, "HSE06, relaxed": 3.97}}, "to_add_for_a_free_energy_eV": {"for its O, against 0.2 bar of O₂": {"100 °C": -0.4}, "for its H, against 0.05 bar of H₂": {"100 °C": 0.61}, "note": "Those two gases can't be in equilibrium together. In H₂, water sets a far lower potential for O, which wasn't calculated."}}], "level_(+2/0)_from_the_conduction_edge_eV": {"r²SCAN": 1.28, "HSE06": 1.15, "DD-PBE0": 0.85, "HISS": 0.84, "HSE06, relaxed": 1.12}, "that_level_with_the_lower_forms_one_hop_away_eV": {"r²SCAN": 1.12, "HSE06": 1.0, "DD-PBE0": 0.7, "HISS": 0.72, "HSE06, relaxed": 0.97}, "stable_charge_at_the_conduction_edge,_before_any_hop": {"r²SCAN": "+2", "HSE06": "+2", "DD-PBE0": "+2", "HISS": "+2", "HSE06, relaxed": "+2"}, "those_methods_agree_on_it": true, "formation_energy_of_this_site's_vacancy_with_no_H,_before_any_settling_elsewhere,_by_charge_eV": {"+2": {"r²SCAN": 2.48, "HSE06": 2.63, "DD-PBE0": 3.24, "HISS": 3.68, "HSE06, relaxed": 2.72}, "0": {"r²SCAN": 3.44, "HSE06": 3.28, "DD-PBE0": 3.33, "HISS": 3.95, "HSE06, relaxed": 3.25}}, "energy_of_filling_it_from_H₂,_for_each_H,_with_electrons_at_the_conduction_edge_eV": {"from charge 0 to 0": {"r²SCAN": 0.49, "HSE06": 0.49, "DD-PBE0": 0.47, "HISS": 0.29, "HSE06, relaxed": 0.51}, "from charge +2 to 0": {"r²SCAN": 0.97, "HSE06": 0.82, "DD-PBE0": 0.52, "HISS": 0.42, "HSE06, relaxed": 0.77}}, "note_on_the_runs": "A run of rough relaxations has up to four, with the time of all and the steps of the longest.", "run_times": ["rough r²SCAN relaxations of a search, in our DFT code, 29 runs (162 to 163 atoms): 50 to 600 s each on 8 vCPUs (AMD EPYC).", "relaxations with a learned potential, and not DFT, 2 runs (163 atoms): 7 to 11 s each on one shared H100.", "r²SCAN relaxation and single point, in our DFT code, 5 runs (162 to 163 atoms): 160 to 251 s each on 8 vCPUs (AMD EPYC).", "single points in HSE06, DD-PBE0, HISS, with the search for lower states, in our DFT code, 3 runs (162 to 163 atoms): 36 to 70 s each on one H200.", "HSE06 relaxation and single point, in our DFT code, 2 runs (162 to 163 atoms): 21 to 29 s each on one H200.", "r²SCAN force constants by finite differences, in our DFT code, 3 runs (162 to 163 atoms): 191 to 483 s each on 8 vCPUs (AMD EPYC).", "HSE06 relaxation and single point, in our DFT code (163 atoms): 20 s on one H100.", "the molecule O₂ in each method, in our DFT code (2 atoms): 44 s on one H200.", "the molecule H₂ in each method, in our DFT code (2 atoms): 56 s on one H200.", "single points in r²SCAN, HSE06, DD-PBE0, HISS, with the search for lower states, in our DFT code (162 atoms): 122 s on one H200.", "single points in HSE06, with the search for lower states, in our DFT code (162 atoms): 38 s on one H200."]}